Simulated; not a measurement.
{"formula": "Ba3Pb2(BO3)3Cl", "space_group": "C222_1", "property": "band gap under pressure", "method": {"name": "r²SCAN, from cells of slightly less and more volume with the shape and atoms relaxed, at 0 K", "program": "dft", "known_error": "In our tests of r²SCAN on nine mostly stiff crystals without moments, the gap's dE/d ln V was on average 1.0 eV from the measured one and its dE/dP 7 meV per GPa, though a soft crystal's error per GPa can be many times that."}, "notes": ["The slopes leave out spin–orbit coupling, which can change them.", "The remaining notes are on the crystal's structure and ground state.", "The gap in r²SCAN is typically 20 to 30% too narrow, by our tests.", "With spin–orbit coupling a gap in r²SCAN is usually too narrow, so it needn't be nearer the real one than the gap without."], "values": {"gap_slope_with_pressure_meV_per_GPa": -29.6, "gap_slope_with_log_volume_eV": 1.6, "least_direct_gap_slope_with_log_volume_eV": 1.6, "hydrostatic_bulk_modulus_GPa": 54.0}, "structure": {"cell": {"a": 10.508, "b": 14.358, "c": 7.968}, "sites": [["Ba", "4a", 0.2347, 0, 0], ["Ba", "4b", 0, 0.3484, 0.25], ["Ba", "4b", 0, 0.6437, 0.25], ["Pb", "8c", 0.1468, 0.1206, 0.4227], ["B", "4a", 0.6241, 0, 0], ["B", "8c", 0.2093, 0.2166, 0.0429], ["O", "4a", 0.493, 0, 0], ["O", "8c", 0.1331, 0.1623, 0.1448], ["O", "8c", 0.163, 0.3016, 0.9888], ["O", "8c", 0.1714, 0.3129, 0.4953], ["O", "8c", 0.1883, 0.4917, 0.8482], ["Cl", "4b", 0, 0.9421, 0.25]], "relaxed_in": "r²SCAN", "starting_structure": "a measured one from the Crystallography Open Database"}, "ground_state": {"method": "r²SCAN", "program": "dft", "energy_above_hull_meV_per_atom": 0, "band_gap_eV": 3.85, "band_gap_with_spin_orbit_eV": 3.31, "magnetic_order": "none"}, "notes_on_the_results": {"notes": ["With 2% less and more volume (steps of 0.02 in ln V), and the shape and atoms relaxed, the pressure changes by +1.15 and −1.01 GPa, which is a bulk modulus of 54.0 GPa. Each 1% of volume changes a by 0.32%, b by 0.47% and c by 0.21%.", "The r²SCAN gap changes by −32 meV when squeezed and by +32 meV when stretched, so dE/d ln V is 1.60 eV and dE/dP is −29.6 meV per GPa.", "The gap stays direct, so the least direct gap has nearly the same slope."]}, "run_times": {"this_property": ["r²SCAN relaxation in a fixed cell, 6 runs (36 atoms, 72 k-points): from 38 s (3 steps) to 75 s (6 steps) on 16 vCPUs (AMD EPYC), summing to 5.6 min.", "r²SCAN single point with band energies, 3 runs (36 atoms, 3×3×3 k-mesh): from 21 s (bands at 24 k-points) to 30 s (bands at 30 k-points) on 16 vCPUs (AMD EPYC), summing to 78 s.", "Together these used 1.8 vCPU-hours."]}}